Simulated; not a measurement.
{"material": "amorphous SiO₂/largely crystalline HfO₂ with an oxide layer of 75% Ca and 25% Mg", "family": "dipole layers between amorphous silica and largely crystalline hafnia", "design": {"dopant": "Ca", "codopant": "Mg", "share": 25}, "added_cations_1e14_per_cm2": {"Ca": 5.44, "Mg": 1.81}, "method": "Learned potentials made this structure. NEP89 quenched the two films, and PET-MAD relaxed them, and then, with every mass set to 25 u, melted the middle of the stack at 5000 K, held it at 3200 K for 4.5 ps, cooled it to 1400 K in 9 ps and then to 100 K, and relaxed it. r²SCAN at 500 eV (PAW, Γ point, dipole correction) then relaxed it for up to 12 steps, towards 0.12 eV/Å. Atoms tagged 0 stayed where the potentials put them, and those tagged 2 moved as one body. The undoped stacks' and crystalline oxides' values were calculated beforehand in the DFT code, with the same PAW files. A threshold shift is the vacuum step of a blank, which is the same stack with a layer of HfO₂, less this stack's.", "check_against_measurements": "This method missed its check: for six elements, differences between mean shifts were 0.32 V off, where 0.25 was allowed and predicting no change gives 0.44. That supports a large change's direction, and not its size. The other quantities are unchecked. No measured shift was compared for Ca.", "limits": "There is no silicon channel, gate metal or fixed charge, and the layer was put at the interface by hand. The potentials have no explicit long-range electrostatics. PET-MAD's energies favour large dipoles more than r²SCAN's do, so it probably exaggerates differences between layers. The slab's free faces can set its gap. The melt's height is fixed by an assumed volume for each oxide, which the added thickness mostly repeats.", "note": "This is one small glass. Its step scatters from glass to glass by 0.6 to 1.2 V, depending on the layer, so only the mean of many is a prediction. A state's shares are as the DFT code divides it among the atoms, and another division would give other shares.", "zero_of_the_shifts": "The blank only adds HfO₂ to HfO₂, which should shift nothing, yet its vacuum step lies 0.26 ± 0.05 V from that of the stack with no layer, for an unknown cause. So the zero of these shifts is unsure by about that much, and those from the blank were mostly more negative than the measured ones.", "threshold_shift_of_all_cells_V": {"mean": -0.756, "standard_error": 0.079, "cells": 127, "mean_from_the_stack_with_no_layer": -0.495}, "r2SCAN": {"vacuum_step_hafnia_less_silica_eV": -1.838, "slab_gap_eV": 3.714, "highest_filled_state_shares": {"Si": 0.05, "O": 0.94, "Hf": 0.0, "Ca": 0.01, "Mg": 0.0}, "lowest_empty_state_shares": {"Si": 0.0, "O": 0.39, "Hf": 0.61, "Ca": 0.0, "Mg": 0.0}, "threshold_shift_V": 0.237, "largest_force_left_eV_per_angstrom": 0.087, "dopants": {"Ca": {"effective_coordination_number": 4.17, "oxygen_bond_angstrom": 2.285, "share_of_its_oxygens_on_Si": 0.65, "share_of_its_oxygens_on_Hf": 0.4}, "Mg": {"effective_coordination_number": 3.52, "oxygen_bond_angstrom": 1.967, "share_of_its_oxygens_on_Si": 0.62, "share_of_its_oxygens_on_Hf": 0.38}}, "Si_O_Si_bridges": 42, "oxygens_on_one_Si": 12, "O_O_bonds": 0}, "structure_from_the_learned_potentials": {"cell_angstrom": [10.5, 10.5, 28.0], "elements": "Si Si Si Si O Si O O O O O O O O Si O Si O O O O Si Si O Si O Si Si O Si O Si O O Si O O Si Si O Si O O O Si O Si O O O O O O O O Si O O O Si O O O O O O Si O O O Si O O O O Hf Hf Hf O O Hf O Hf O Hf O O Hf O O Hf Hf O O Hf Hf O O Hf Hf O O O O Hf O O Hf O Hf O O Hf O O O O O O O Hf O O O O Hf Hf O O O O O Hf Hf O O O O O O O O Hf Hf Ca Ca O Mg O O O O O O Ca Ca Mg O Ca Ca", "tags": "1011010101001010100110011001000000101001000111001101111100101101010111101222222221111221111221211111112211122121212122121112112122111222121222221111111111111111", "positions_angstrom": [[6.725, 2.248, 15.564], [0.029, 0.477, 6.002], [5.109, 9.459, 11.558], [1.42, 1.062, 9.672], [0.359, 4.674, 5.363], [8.088, 3.022, 11.236], [9.82, 3.483, 7.385], [8.002, 1.403, 11.516], [0.684, 6.24, 7.573], [6.745, 9.684, 11.74], [0.181, 1.954, 5.351], [3.672, 9.9, 7.655], [0.182, 7.347, 9.875], [10.15, 7.222, 5.374], [4.565, 3.885, 9.298], [7.643, 7.976, 5.452], [10.361, 6.028, 8.944], [6.54, 6.491, 7.25], [8.519, 3.264, 5.082], [4.657, 10.043, 10.116], [4.778, 7.911, 11.779], [5.299, 6.483, 8.262], [2.772, 0.63, 7.053], [3.981, 4.895, 12.343], [8.162, 10.317, 11.198], [7.267, 3.893, 7.305], [9.726, 9.904, 8.523], [2.749, 4.919, 11.32], [4.418, 3.445, 7.754], [9.18, 8.419, 5.879], [9.658, 9.838, 5.203], [4.358, 3.107, 6.184], [4.987, 6.878, 5.172], [2.139, 1.494, 8.281], [0.339, 3.55, 10.899], [1.559, 10.446, 6.211], [4.695, 8.689, 15.703], [0.732, 6.16, 5.943], [6.57, 6.749, 5.662], [5.18, 7.974, 8.835], [3.713, 6.039, 5.834], [9.44, 8.628, 7.498], [3.912, 6.239, 7.438], [5.119, 2.77, 10.227], [4.004, 9.074, 9.008], [2.155, 6.468, 11.424], [8.556, 4.02, 8.26], [9.779, 0.637, 7.447], [4.368, 10.342, 12.728], [0.148, 8.094, 13.969], [2.232, 6.563, 5.441], [0.312, 2.191, 10.04], [5.497, 5.334, 9.396], [9.282, 9.633, 12.152], [8.243, 3.242, 9.626], [0.166, 9.311, 12.968], [7.074, 5.351, 5.012], [8.817, 5.601, 8.583], [9.546, 3.486, 11.877], [9.993, 3.36, 5.774], [0.342, 4.786, 9.854], [2.422, 0.988, 10.867], [3.708, 4.437, 5.486], [0.602, 10.129, 9.366], [3.584, 1.677, 6.095], [1.624, 3.849, 11.845], [7.146, 3.866, 5.68], [3.123, 4.519, 9.801], [2.669, 8.312, 9.556], [8.514, 10.001, 9.633], [1.58, 7.782, 10.613], [5.812, 2.971, 5.45], [0.394, 3.401, 15.7], [0.791, 6.604, 22.936], [7.794, 6.604, 22.928], [4.294, 10.485, 21.458], [6.043, 2.65, 22.558], [7.794, 10.487, 21.46], [6.043, 4.12, 21.166], [9.546, 6.649, 20.973], [9.543, 2.65, 22.565], [9.867, 5.416, 17.293], [6.27, 7.088, 15.694], [7.809, 0.205, 19.243], [7.843, 9.724, 17.057], [6.045, 6.648, 20.973], [9.544, 4.121, 21.174], [4.301, 4.13, 17.667], [5.551, 5.708, 17.16], [5.54, 6.522, 14.009], [9.696, 6.66, 18.853], [7.794, 5.235, 21.455], [7.79, 3.798, 22.986], [0.8, 7.976, 19.246], [0.794, 5.237, 21.461], [1.02, 4.114, 17.323], [6.742, 8.102, 17.776], [9.724, 0.323, 17.246], [2.507, 6.81, 18.801], [2.608, 1.572, 18.828], [0.865, 5.452, 19.325], [5.673, 1.926, 14.399], [2.54, 1.401, 20.976], [2.542, 9.373, 21.174], [9.477, 1.551, 18.876], [2.763, 2.897, 17.266], [1.379, 8.889, 11.819], [0.792, 10.488, 21.461], [6.045, 1.398, 20.975], [5.955, 6.712, 18.889], [2.54, 6.652, 20.977], [4.251, 5.415, 19.341], [4.294, 5.236, 21.457], [2.468, 0.165, 17.365], [4.295, 6.602, 22.931], [7.94, 2.733, 18.464], [9.542, 9.372, 21.169], [4.294, 3.795, 22.984], [4.236, 0.243, 19.299], [6.044, 9.37, 21.169], [6.102, 1.546, 18.759], [4.454, 2.748, 19.129], [9.502, 8.257, 17.474], [0.793, 1.355, 22.936], [0.656, 2.681, 18.724], [0.768, 9.417, 17.825], [2.543, 2.649, 22.561], [7.81, 5.79, 19.24], [7.792, 9.046, 22.986], [0.79, 9.047, 22.986], [0.82, 0.218, 19.372], [2.64, 5.429, 17.268], [4.11, 9.404, 17.478], [2.542, 7.9, 22.562], [4.294, 9.044, 22.985], [0.794, 3.798, 22.988], [0.766, 0.205, 13.547], [7.794, 1.355, 22.935], [7.953, 3.244, 15.363], [4.293, 1.353, 22.93], [2.544, 4.122, 21.172], [9.543, 1.401, 20.979], [6.044, 7.898, 22.558], [9.542, 7.899, 22.559], [5.016, 2.662, 12.372], [9.761, 1.899, 14.723], [6.96, 3.847, 11.975], [2.435, 0.133, 12.483], [5.884, 0.071, 17.387], [4.26, 7.954, 18.89], [2.286, 8.176, 17.235], [7.591, 8.678, 15.352], [5.834, 2.786, 16.918], [7.584, 0.811, 15.703], [6.009, 5.894, 11.886], [3.543, 7.132, 13.485], [8.099, 4.408, 16.929], [7.787, 5.924, 15.749], [9.562, 7.022, 15.476], [5.995, 10.154, 14.382]]}, "structure_after_r2SCAN": {"cell_angstrom": [10.5, 10.5, 28.0], "elements": "Si Si Si Si O Si O O O O O O O O Si O Si O O O O Si Si O Si O Si Si O Si O Si O O Si O O Si Si O Si O O O Si O Si O O O O O O O O Si O O O Si O O O O O O Si O O O Si O O O O Hf Hf Hf O O Hf O Hf O Hf O O Hf O O Hf Hf O O Hf Hf O O Hf Hf O O O O Hf O O Hf O Hf O O Hf O O O O O O O Hf O O O O Hf Hf O O O O O Hf Hf O O O O O O O O Hf Hf Ca Ca O Mg O O O O O O Ca Ca Mg O Ca Ca", "tags": "1011010101001010100110011001000000101001000111001101111100101101010111101222222221111221111221211111112211122121212122121112112122111222121222221111111111111111", "positions_angstrom": [[7.045, 1.909, 15.398], [0.029, 0.477, 6.002], [5.183, 9.34, 11.534], [1.444, 1.034, 9.677], [0.359, 4.674, 5.363], [8.173, 2.968, 11.236], [9.82, 3.483, 7.385], [8.162, 1.349, 11.518], [0.684, 6.24, 7.573], [6.802, 9.674, 11.733], [0.181, 1.954, 5.351], [3.672, 9.9, 7.655], [0.205, 7.299, 9.888], [10.15, 7.222, 5.374], [4.582, 3.86, 9.295], [7.643, 7.976, 5.452], [10.373, 6.001, 8.937], [6.54, 6.491, 7.25], [8.519, 3.264, 5.082], [4.662, 9.984, 10.145], [4.967, 7.77, 11.711], [5.299, 6.483, 8.262], [2.772, 0.63, 7.053], [4.058, 4.836, 12.339], [8.241, 10.265, 11.204], [7.267, 3.893, 7.305], [9.726, 9.904, 8.523], [2.812, 4.888, 11.334], [4.418, 3.445, 7.754], [9.18, 8.419, 5.879], [9.658, 9.838, 5.203], [4.358, 3.107, 6.184], [4.987, 6.878, 5.172], [2.139, 1.494, 8.281], [0.394, 3.542, 10.885], [1.559, 10.446, 6.211], [5.001, 8.291, 15.52], [0.732, 6.16, 5.943], [6.57, 6.749, 5.662], [5.211, 7.983, 8.807], [3.713, 6.039, 5.834], [9.44, 8.628, 7.498], [3.912, 6.239, 7.438], [5.154, 2.761, 10.233], [4.016, 9.055, 8.992], [2.232, 6.434, 11.417], [8.556, 4.02, 8.26], [9.779, 0.637, 7.447], [4.415, 10.093, 12.77], [0.297, 7.984, 13.894], [2.232, 6.563, 5.441], [0.347, 2.164, 10.066], [5.509, 5.313, 9.372], [9.333, 9.532, 12.16], [8.264, 3.226, 9.626], [0.258, 9.204, 12.904], [7.074, 5.351, 5.012], [8.817, 5.601, 8.583], [9.602, 3.505, 11.86], [9.993, 3.36, 5.774], [0.371, 4.75, 9.818], [2.468, 0.948, 10.857], [3.708, 4.437, 5.486], [0.61, 10.118, 9.354], [3.584, 1.677, 6.095], [1.664, 3.842, 11.848], [7.146, 3.866, 5.68], [3.15, 4.486, 9.807], [2.7, 8.248, 9.508], [8.527, 9.953, 9.636], [1.634, 7.707, 10.578], [5.812, 2.971, 5.45], [0.736, 3.036, 15.569], [1.187, 6.194, 22.746], [8.19, 6.193, 22.738], [4.69, 10.074, 21.268], [6.439, 2.239, 22.368], [8.19, 10.076, 21.27], [6.44, 3.71, 20.976], [9.942, 6.238, 20.783], [9.939, 2.238, 22.375], [10.26, 5.044, 17.11], [6.65, 6.721, 15.524], [8.194, -0.197, 19.056], [8.217, 9.342, 16.851], [6.441, 6.237, 20.783], [9.94, 3.71, 20.984], [4.683, 3.728, 17.507], [5.943, 5.305, 16.978], [5.866, 6.247, 13.852], [10.08, 6.271, 18.662], [8.19, 4.824, 21.265], [8.186, 3.386, 22.796], [1.184, 7.582, 19.054], [1.19, 4.826, 21.271], [1.407, 3.718, 17.174], [7.116, 7.727, 17.608], [10.099, -0.064, 17.052], [2.891, 6.41, 18.615], [2.985, 1.167, 18.644], [1.252, 5.053, 19.136], [5.966, 1.62, 14.255], [2.936, 0.99, 20.786], [2.938, 8.962, 20.984], [9.859, 1.146, 18.69], [3.144, 2.5, 17.106], [1.425, 8.847, 11.73], [1.188, 10.076, 21.271], [6.441, 0.987, 20.785], [6.347, 6.312, 18.698], [2.936, 6.241, 20.787], [4.648, 5.01, 19.162], [4.69, 4.825, 21.267], [2.851, -0.231, 17.18], [4.691, 6.191, 22.741], [8.324, 2.325, 18.284], [9.939, 8.961, 20.979], [4.69, 3.384, 22.794], [4.617, -0.171, 19.111], [6.44, 8.959, 20.979], [6.48, 1.138, 18.578], [4.828, 2.339, 18.969], [9.866, 7.859, 17.289], [1.189, 0.944, 22.746], [1.037, 2.277, 18.56], [1.137, 9.017, 17.632], [2.939, 2.238, 22.371], [8.202, 5.393, 19.045], [8.188, 8.635, 22.796], [1.186, 8.636, 22.796], [1.204, -0.192, 19.18], [3.033, 5.035, 17.089], [4.478, 9.003, 17.315], [2.938, 7.489, 22.372], [4.69, 8.633, 22.795], [1.19, 3.387, 22.798], [0.88, 0.077, 13.494], [8.19, 0.944, 22.745], [8.246, 2.93, 15.199], [4.689, 0.942, 22.74], [2.94, 3.711, 20.982], [9.939, 0.99, 20.789], [6.44, 7.487, 22.368], [9.938, 7.488, 22.369], [5.112, 2.59, 12.38], [10.006, 1.598, 14.601], [7.021, 3.728, 11.999], [2.533, 0.006, 12.428], [6.248, -0.332, 17.197], [4.64, 7.54, 18.7], [2.657, 7.769, 17.049], [7.891, 8.344, 15.165], [6.189, 2.385, 16.78], [7.915, 0.484, 15.534], [6.139, 5.758, 11.716], [3.886, 7.043, 13.547], [8.476, 4.071, 16.745], [8.169, 5.575, 15.549], [9.974, 6.582, 15.271], [6.253, 9.848, 14.26]]}, "run_times": ["melt and quench of 2 cells with the learned potential PET-MAD, 64 runs (160 atoms): 1,933 to 5,438 s each on 4 vCPUs (AMD EPYC, Intel Xeon).", "r²SCAN relaxation, 127 runs (160 atoms): 93 to 488 s each on 16 vCPUs (AMD EPYC, Intel Xeon).", "HSE06 single point, 4 runs (160 atoms): 426 to 916 s each on 16 vCPUs (AMD EPYC, Intel Xeon)."]}